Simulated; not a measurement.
{"formula": "La5RhSi2", "space_group": "Pnma", "property": "relaxed structure and formation energy", "method": {"name": "r²SCAN", "program": "dft", "known_error": "On alloys and other crystals with few anions or none in our tests, it missed measured formation enthalpies by 0.05 eV per atom and volumes by 1.5% on average. Its competing phases and elements may have used any of our builds. Put on one zero, their energies agreed within 0.13 meV per atom in nine of ten, but about one magnetic run in fifty ended in another state."}, "notes": ["A learned potential took the relaxation's first steps, and DFT finished it. No distortion of lower symmetry was looked for, except any that an order of spins or orbitals brings, so the crystal may be unstable against one.", "The hull is built from a list of measured and predicted phases of these elements, in the same method. Most of those were relaxed by a learned potential and then loosely by DFT, which in a few left the potential's cell as it was.", "In our tests the cohesive energies of 22 transition metals missed by 0.4 eV per atom on average, and a compound carries its elements' errors in proportion.", "The states at the Fermi level are averaged over about 0.1 eV.", "A label such as La1 counts that element's sites, in the structure's order.", "The formation energy is relative to double hcp La, fcc Rh and diamond Si.", "Our list of phases has no other structure of this formula, so none was compared."], "caution": "Some of these results are doubtful; see the notes after them.", "structure": {"cell": {"a": 12.662, "b": 8.954, "c": 8.142}, "sites": [["La", "4c", 0.0006, 0.25, 0.0371], ["La", "4c", 0.2162, 0.25, 0.3247], ["La", "4c", 0.2917, 0.25, 0.8417], ["La", "8d", 0.0721, 0.0279, 0.6794], ["Rh", "4c", 0.4825, 0.25, 0.0693], ["Si", "8d", 0.1717, 0.5045, 0.0525]], "relaxed_in": "r²SCAN", "before_relaxation": {"source": "a guess, made by putting other elements into another crystal's structure, and relaxing or resizing it with learned potentials", "space_group": "Pnma", "cell": {"a": 12.478, "b": 9.018, "c": 8.091}, "sites": [["La", "4c", 0.0012, 0.25, 0.0337], ["La", "4c", 0.2095, 0.25, 0.3375], ["La", "4c", 0.294, 0.25, 0.8413], ["La", "8d", 0.0723, 0.013, 0.6895], ["Rh", "4c", 0.4965, 0.25, 0.0227], ["Si", "8d", 0.1707, 0.5048, 0.0595]]}}, "values": {"formation_energy_eV_per_atom": -0.703, "energy_above_hull_meV_per_atom": 0, "cohesive_energy_eV_per_atom": 5.01, "band_gap_eV": 0.0, "states_at_fermi_level_per_eV_per_atom": 0.63, "unenhanced_sommerfeld_coefficient_mJ_per_K2_per_mol_of_atoms": 1.48, "density_g_per_cm3": 6.14, "volume_Å3_per_atom": 28.85, "magnetic_order": "none", "dimensions_of_bonding": 3, "is_polar": false, "nearest_neighbours_Å": {"La–Rh": 2.73, "La–Si": 3.15}, "neighbours": {"La1": "4 Si (2 at 3.15 and 2 at 3.18 Å), 1 Rh at 3.21 Å and 8 La at 3.52 to 4.06 Å", "La2": "1 Rh at 3.08 Å, 4 Si (2 at 3.21 and 2 at 3.23 Å) and 7 La at 3.60 to 4.05 Å [1 more Rh at 3.96 Å]", "La3": "1 Rh at 3.04 Å, 4 Si (2 at 3.23 and 2 at 3.25 Å) and 9 La at 3.66 to 4.09 Å", "La4": "2 Rh at 2.73 and 3.06 Å, 3 Si (1 at 3.30, 1 at 3.41 and 1 at 3.79 Å) and 9 La at 3.48 to 4.09 Å", "Rh": "7 La at 2.73 to 3.21 Å", "Si": "9 La at 3.15 to 3.79 Å"}, "lowest_mixture_of_other_formulas": [{"formula": "La4Si3", "space_group": "I-43d", "share_of_atoms": 0.583, "formation_energy_eV_per_atom": -0.762, "structure_is_by_analogy": true}, {"formula": "La7Rh3", "space_group": "P6_3mc", "share_of_atoms": 0.417, "formation_energy_eV_per_atom": -0.572, "structure_is_from": "the Materials Project"}], "energy_above_that_mixture_meV_per_atom": -20}, "notes_on_the_results": {"notes": ["The crystal's relaxation moved far from the starting structure.", "No lower state came from starting with parallel or opposed spins. The relaxation ended with a net 0.17 μB in its cell of 32 atoms, which counts as only a trace, so the final run had no spin."]}, "run_times": {"relaxation_and_ground_state": ["The learned potential PET-MAD, first guess at the structure, which DFT may not use (32 atoms): 21 s on 4 vCPUs (AMD EPYC).", "r²SCAN single point, 16 runs: from 20 s (32 atoms, 36 k-points, light settings) to 2.6 min (32 atoms, 36 k-points, spin-polarised, light settings) on 16 vCPUs (Intel Xeon), summing to 20 min.", "r²SCAN relaxation, 2 runs (32 atoms, 54 k-points, spin-polarised, 8 steps): 8.3 to 11 min each on 16 vCPUs (Intel Xeon).", "r²SCAN single point with band energies (32 atoms, 72 k-points, bands at 72 k-points): 3.2 min on 16 vCPUs (Intel Xeon).", "Together these used 11 vCPU-hours."]}}